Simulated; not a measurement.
{"formula": "Cr2P2O7", "space_group": "C2/m", "property": "refractive index and optical absorption", "method": {"name": "r²SCAN+U by independent particles, moved to HSE06's gap, without excitons, local fields, phonons or spin–orbit coupling", "program": "dft", "known_error": "We have no test on magnets, and in our tests on 54 other crystals with direct gaps over 1.2 eV, it missed the refractive index measured below the gap by 3% on average."}, "notes": ["In a magnet one shift for all transitions is crude, and those within an ion's own shell, which colour many such crystals, are missing.", "The onsets share the error of HSE06's gap. In our tests on 44 magnetic insulators of 3d metals, HSE06 missed the measured gap, mostly an edge of absorption, by 0.7 eV on average, and was usually too wide.", "The remaining notes are on the crystal's structure and ground state.", "In our tests on oxides, the gap in r²SCAN with a U missed measured ones by 0.5 eV on average, and was about as often too wide as too narrow.", "r²SCAN+U can choose the wrong magnetic order, or give one to a crystal that really has none."], "values": {"refractive_index_at_long_wavelengths": 1.69, "electronic_permittivity": 2.85, "refractive_index_at_589_nm": 1.7, "refractive_index_at_589_nm_by_polarisation": {"at 30° from a": 1.68, "at 48° from c": 1.71, "along b": 1.73}, "birefringence_at_long_wavelengths": 0.049, "birefringence_at_589_nm": 0.051, "abbe_number": 60, "onset_of_direct_absorption_at_1_per_μm_eV": 4.34, "onset_above_band_gap_eV": 0.23, "onset_of_direct_absorption_at_10_per_μm_eV": 7.37, "direct_absorption_at_589_nm_per_μm": 0, "efficiency_of_an_ideal_solar_cell_0.5_μm_thick_by_direct_absorption_percent": 0.0}, "structure": {"cell": {"a": 7.04, "b": 8.429, "c": 4.584, "beta": 108.35}, "sites": [["Cr", "4g", 0, 0.3118, 0], ["P", "4i", 0.1986, 0, 0.4097], ["O", "2c", 0, 0, 0.5], ["O", "4i", 0.3683, 0, 0.7189], ["O", "8j", 0.2022, 0.1497, 0.2299]], "relaxed_in": "r²SCAN+U (U = 1 eV on Cr)", "starting_structure": "a calculated one from the Alexandria database"}, "ground_state": {"method": "r²SCAN+U", "program": "dft", "energy_above_hull_meV_per_atom": 45, "magnetic_order": "antiferromagnetic"}, "notes_on_the_results": {"notes": ["Every transition is moved up by 1.88 eV, which makes the least direct gap 4.24 eV, as in HSE06. The band gap in HSE06 is 4.12 eV, and without phonons nothing is absorbed between the two.", "The transition across r²SCAN+U's least direct gap is weak: its Kane energy 2|p|²/m is 0.02 eV, as a mean over polarisations. No transition at that point up to 3.0 eV higher has a mean Kane energy of 1 eV.", "Some polarisation reaches 1 per μm at 4.27 eV, and at 4.49 eV all of them do, a spread of 0.22 eV. The first polarisation lies at 33° from a and the last at 41° from c, 80° apart.", "Up to 11 eV, the mean ε₂, smoothed by 0.1 eV, has peaks of 0.24 at 5.3 eV, 1.2 at 8.1 eV, 1.5 at 8.8 eV and 2.9 at 10.1 eV.", "The remaining notes are on the crystal's structure and ground state.", "Another structure of this formula, a measured one (COD 2100551) in space group C2/c, lies 6 meV per atom below the crystal."]}, "run_times": {"this_property": ["HSE06 single point with band energies (22 atoms, 32 k-points, bands at 3 k-points, spin-polarised): 26 s on 16 vCPUs (AMD EPYC).", "r²SCAN+U single point with independent-particle optics (22 atoms, 144 k-points, 160 bands, k·p interpolation between the k-points, spin-polarised): 85 s on 16 vCPUs (AMD EPYC).", "r²SCAN+U single point with independent-particle optics (22 atoms, 144 k-points, 1 k-point for the optics, 51 empty bands, spin-polarised): 26 s on 16 vCPUs (AMD EPYC).", "Together these used 37 vCPU-minutes."]}}